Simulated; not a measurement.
{"formula": "V5P3N", "space_group": "P6_3/mcm", "property": "orbital make-up of the electronic states", "method": {"name": "r²SCAN, with Löwdin's projections of the states", "program": "our DFT code", "known_error": "In our tests on 61 crystals, our DFT code and VASP agreed within 0.05 eV on a centre and 1 point on a share nine times in ten, but another choice of orbitals often changes a share by 10 to 60% of itself, and typically moves a centre by 0.1 eV, or by 0.3 for an early metal's d and 0.7 for a metal's p."}, "notes": ["Our DFT code projects the states on free atoms' orbitals, made orthogonal by Löwdin's method, and our own script averages over energy, so counts and shares are approximate.", "A shell's centre is the mean energy of the middle 80% of its filled states, over all its element's atoms, and its marks are the means around their 10% and 90% points. Its count includes its share of the bonds, so a formally empty shell has one too.", "What a shell has below the lowest energy that is counted, as in the 2s bands of N, O and F, is left out, so its count can be short.", "Energies are from the Fermi level, and states are counted down to −12 eV. A shell may have gaps between its marks, so its centre is a mean and needn't be a level. Weight in a distant band can pull a mark far out, and the centre too.", "Densities of states are of both spins, and are converged to about 5%, except beside narrow peaks and in dips. Those at the Fermi level are averaged over about 0.1 eV, so beside a steep edge they take in its tail.", "The rest of the states lies in shells that aren't named, such as most elements' outer s, or in no orbital, as between the atoms. Most metals' empty p shells aren't projected on, so their neighbours' counts and shares take in part of that weight."], "caution": "The crystal's structure or ground state is in some doubt; see the notes after the results.", "structure": {"cell": {"a": 6.836, "c": 5.068}, "sites": [["V", "4d", "1/3", "2/3", 0], ["V", "6g", 0.2306, 0, 0.25], ["P", "6g", 0.5951, 0, 0.25], ["N", "2b", 0, 0, 0]], "relaxed_in": "r²SCAN", "starting_structure": "a calculated one from the Materials Project"}, "values": {"filled_shells": {"V 3d": {"electrons_per_atom": 4.0, "centre_eV": -2.66, "lower_mark_eV": -6.3, "upper_mark_eV": -0.4}, "P 3p": {"electrons_per_atom": 3.6, "centre_eV": -5.35, "lower_mark_eV": -7.5, "upper_mark_eV": -3.2}, "N 2p": {"electrons_per_atom": 4.0, "centre_eV": -6.17, "lower_mark_eV": -7.9, "upper_mark_eV": -3.6}}, "states_at_the_fermi_level_per_eV_per_atom": 0.59, "mean_states_per_eV_per_atom_in_ranges_from_the_fermi_level": {"−1.5 to 0 eV": 0.57, "−0.3 to 0 eV": 0.73, "0 to 0.3 eV": 0.72, "0 to 1.5 eV": 0.92}, "shares_at_the_fermi_level_percent": {"V 3d": 91, "P 3p": 3, "N 2p": 1, "the rest": 5}, "states_at_the_fermi_level_per_eV_per_atom_of_its_element": {"V 3d": 0.96, "P 3p": 0.054, "N 2p": 0.058}}, "ground_state": {"method": "r²SCAN", "program": "our DFT code", "energy_above_hull_meV_per_atom": 95, "magnetic_order": "antiferromagnetic"}, "notes_on_the_results": {"notes": ["Within 1.5 eV of the Fermi level the density of states, per eV and atom and averaged over about 0.1 eV, is highest (1.36) at the upper end of that range. Within 1.5 eV of the Fermi level it is lowest (0.40) at −0.75 eV.", "The remaining notes are on the crystal's structure and ground state.", "DFT often gives a metal weak moments that the real one lacks, so this one's may not be real."]}, "run_times": {"this_property": ["Our DFT code, r²SCAN single point with density of states (18 atoms, 252 k-points, 1,573-point k-mesh for the density of states, spin-polarised): 2.0 min on 16 vCPUs (AMD EPYC)."]}}